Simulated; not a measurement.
{"formula": "Cr2AlB2", "space_group": "Cmmm", "property": "vacancy", "of": {"defect": "B vacancy", "charge": 0}, "method": {"name": "r²SCAN supercell, relaxed in a fixed cell", "program": "dft", "known_error": "In 25 pure metals the vacancy's energy was 0.3 eV from the measured one on average and up to 1.1 eV off; no alloy or metallic compound was checked, and of magnetic compounds only two oxides, whose O vacancies were 0.3 and 0.9 eV too high."}, "notes": ["The remaining notes are on the crystal's structure and ground state.", "r²SCAN can give a metal moments that are too large, or that the real one lacks, and can choose the wrong order."], "values": {"formation_energy_with_its_atom_put_in_its_element_eV": null, "element_as": null, "change_of_net_moment_muB": null}, "structure": {"cell": {"a": 2.917, "b": 10.998, "c": 2.928}, "sites": [["Cr", "4i", 0, 0.1478, 0], ["Al", "2c", 0.5, 0, 0.5], ["B", "4j", 0, 0.2945, 0.5]], "relaxed_in": "r²SCAN", "starting_structure": "a calculated one from the Materials Project"}, "ground_state": {"method": "r²SCAN", "program": "dft", "energy_above_hull_meV_per_atom": 0, "magnetic_order": "antiferromagnetic"}, "notes_on_the_results": {"notes": ["Its energy isn't settled. The crystal itself has a lower form, into which the defect lets it relax. With the atom put back, the supercell of 90 atoms relaxes to 6 meV per atom under the crystal, or 0.51 eV in all. There Al has moved furthest, by 0.03 Å, and to within 0.1 Å the space group is Cmmm. In a metal, so small a gain may come from the sampling of k-points. It seems to shift the Fermi level of so small a supercell, which can make its energy far too high. It changes the moments of atoms over 5.1 Å away by up to 0.9 μB, so the supercell has left the crystal's magnetic state. In a supercell of 90 atoms that repeats every 9.3 Å, the calculation gave 1.98 eV for the vacancy, against α-rhombohedral B (space group R-3m). The vacancy is set against the supercell relaxed without it, which lies 0.51 eV under the undistorted crystal. The cell's net moment changed by 1.04 μB. A lone vacancy's energy in this crystal may be very different, so nothing here counts as a value. A learned potential (PET-OMat) gave DFT its first guess."]}, "run_times": {"this_property": ["The learned potential PET-OMat, relaxations of a supercell with a vacancy (89 atoms, 1 defect position): 36 s on 16 vCPUs (AMD EPYC).", "r²SCAN relaxation in a fixed cell, 2 runs (3×3×3 k-mesh, spin-polarised): 4.7 min (90 atoms, 4 steps) and 11 min (89 atoms, 8 steps) on 16 vCPUs (AMD EPYC).", "r²SCAN single point, 5 runs (spin-polarised): from 16 s (10 atoms, 243 k-points) to 20 min (90 atoms, 180 k-points) on 16 vCPUs (AMD EPYC), summing to 40 min.", "Together these used 15 vCPU-hours.", "Its runs, timed or not, include those on the perfect crystal, but not any shared ones behind its element's energy."]}}